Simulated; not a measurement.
{"formula": "Ag2CuSbTe4", "space_group": "I-42m", "property": "Bader charges", "method": {"name": "r²SCAN+rVV10, with Bader's analysis of the density", "program": "our DFT code", "known_error": "In our tests on over 100 crystals, our DFT code's and VASP's mean charges of an element differed by 0.01 e in the median, and by about 0.3 e at most, in perchlorates, where our DFT code's match a calculation with all the electrons."}, "notes": ["A Bader charge is not an oxidation state: in a salt it's usually smaller, and in an alloy it also counts how the atoms share the space.", "Our own script averages the atoms' charges, and gives any maximum of the density on a bond between two like atoms of a non-metal or metalloid to those atoms.", "Electrons between the atoms, as in an electride, count as an atom's unless the density has a maximum there.", "The values leave out spin–orbit coupling."], "structure": {"cell": {"a": 6.198, "c": 12.793}, "sites": [["Ag", "4d", 0, 0.5, 0.25], ["Cu", "2a", 0, 0, 0], ["Sb", "2b", 0, 0, 0.5], ["Te", "8i", 0.2304, 0.2304, 0.1226]], "relaxed_in": "r²SCAN+rVV10", "starting_structure": "a calculated one from the Alexandria database"}, "values": {"mean_charges_e": {"Ag": 0.1, "Cu": 0.22, "Sb": 0.54, "Te": -0.24}, "mean_basin_volumes_Å3": {"Ag": 24.7, "Cu": 17.0, "Sb": 30.4, "Te": 37.2}}, "ground_state": {"method": "r²SCAN+rVV10", "program": "our DFT code", "energy_above_hull_meV_per_atom": 78, "magnetic_order": "none"}, "run_times": {"this_property": ["Our DFT code, r²SCAN+rVV10 single point with Bader charges (8 atoms, 392 k-points): 46 s on 4 vCPUs (AMD EPYC)."]}}